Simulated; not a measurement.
{"formula": "NaCa2RhO4", "space_group": "Cmmm", "property": "Bader charges", "method": {"name": "r²SCAN, with Bader's analysis of the density", "program": "our DFT code", "known_error": "In our tests on over 100 crystals, our DFT code's and VASP's mean charges of an element differed by 0.01 e in the median, and by about 0.3 e at most, in perchlorates, where our DFT code's match a calculation with all the electrons."}, "notes": ["Sites are numbered by element in the order of the structure's list, and are given only where an element's atoms differ by 0.05 e or more.", "A Bader charge is not an oxidation state: in a salt it's usually smaller, and in an alloy it also counts how the atoms share the space.", "Our own script averages the atoms' charges, and gives any maximum of the density on a bond between two like atoms of a non-metal or metalloid to those atoms.", "The remaining notes are on the crystal's structure and ground state.", "In our tests on compounds of Rh, Ir, Pd, Pt or Au with oxygen or a halogen, the gap in r²SCAN was typically 30 to 50% narrower than HSE06's, which may itself be too wide."], "structure": {"cell": {"a": 6.585, "b": 9.147, "c": 3.251}, "sites": [["Na", "2a", 0, 0, 0], ["Ca", "4f", 0.25, 0.25, 0.5], ["Rh", "2b", 0.5, 0, 0], ["O", "4h", 0.2912, 0, 0.5], ["O", "4i", 0, 0.2642, 0]], "relaxed_in": "r²SCAN", "starting_structure": "a calculated one, made by putting other elements into a structure from the Materials Project or the Crystallography Open Database and relaxing it with the learned potential PET-OMat"}, "values": {"mean_charges_e": {"Na": 0.86, "Ca": 1.53, "Rh": 1.21, "O": -1.28}, "charges_of_unlike_sites_e": {"O1": -1.21, "O2": -1.36}, "mean_basin_volumes_Å3": {"Na": 8.2, "Ca": 11.0, "Rh": 13.2, "O": 13.6}}, "ground_state": {"method": "r²SCAN", "program": "our DFT code", "energy_above_hull_meV_per_atom": 28, "magnetic_order": "none"}, "run_times": {"this_property": ["Our DFT code, r²SCAN single point with Bader charges (8 atoms, 384 k-points): 16 s on 4 vCPUs (Intel Xeon)."]}}